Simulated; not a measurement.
{"reaction": "Ge(iBu)4 → Ge(iBu)3 + iBu", "what": "Loss of iBu from tetraisobutylgermane as a radical, in the gas", "ligands": {"iBu": "isobutyl"}, "about": "Each species is calculated as one uncharged molecule in vacuum, in its lowest form found, whatever its form in a real solid, liquid or vapour. Molecules are chosen to fill series, and some have never been made.", "series": ["Loss of iBu from M(iBu)4 as a radical, in the gas", "Loss of X from GeX4 as a radical, in the gas", "Loss of iBu from Ge(iBu)Z3 as a radical, in the gas"], "method": {"program": "The DFT code, in Gaussian basis sets, with all electrons and scalar relativity (X2C).", "structures": "Shapes, conformers and spins were searched with the learned potential OrbMol-v2. The lowest few of each spin were then relaxed in PBE0-D3(BJ), which also gave the harmonic vibrations. That used x2c-TZVPPall on C and H, and the energies' basis on other atoms.", "energies": "Single points on those structures, each with a search for lower electronic states, in x2c-TZVPPall (quadruple zeta from K on) with added diffuse functions, and with no counterpoise correction. Open shells are unrestricted, and so is a singlet where that lowers it. Each species has the spin that is lowest in ωB97M-V, which is the main method. ωB97M(2) is a double hybrid.", "thermal_terms": "An ideal gas at 1 bar, of rigid rotors with PBE0-D3(BJ)'s unscaled harmonic vibrations. The entropy of modes under about 100 cm⁻¹ is damped by Grimme's formula. Only one conformer counts, so entropies and free energies of floppy molecules are rough. All the methods share these terms, and the spin–orbit shift.", "charges_and_bond_orders": "Intrinsic charges and spin populations come from the DFT code's own form of intrinsic atomic orbitals, and bond orders are Wiberg–Mayer indices in similar orbitals.", "spin_orbit_coupling": "Only degenerate radicals' first-order lowering is counted, from their PBE0 orbitals, or for a free atom from the DFT code's built-in PBE atom."}, "check_against_measurements": "On 36 measured main-group bond enthalpies (nearly all to H, halogens or alkyls, and none of them to Ga or In), ωB97M-V is off by a mean of 10 kJ/mol (3.1%), and passes the marks that were set beforehand. Its changes between like molecules are 18% off, and 40 of the 40 clear ones have the right sign. The other methods' mean errors are PBE0-D3(BJ) 4.7% on 39, r²SCAN-D4 5.4% on 39, ωB97M(2) 3.3%, CCSD(T) 3.3% on 38. Cases that the two ωB97M functionals were probably fitted to don't count for those.", "check_of_the_search": "Of 139 random reactions that were searched again, with 2.5 times the effort and other random starts, 0 of 263 species and 2 of 32 saddles came out over 4 kJ/mol lower. The largest fall in a barrier was 41 kJ/mol (13%). The reaction enthalpies moved by a mean of 0.1 kJ/mol (0.04%). That leaves out 1 whose repeat hadn't ended.", "products_less_reactants": {"enthalpy_at_298_K_kJ_per_mol": {"ωB97M-V": 327.8, "PBE0-D3(BJ)": 311.7, "r²SCAN-D4": 293.5, "ωB97M(2)": 332.7}, "agreement": "The 4 values agree on its sign. They span 39 kJ/mol, or 12% of ωB97M-V's.", "its_parts_kJ_per_mol": {"ωB97M-V electronic energy": 342.7, "spin–orbit shift": 0.0, "PBE0-D3(BJ) zero-point energy": -18.1, "heating to 298 K": 3.2}, "PBE0-D3(BJ)_entropy_at_298_K_J_per_mol_K": 236, "ωB97M-V_Gibbs_energy_at_1_bar_kJ_per_mol": {"298 K": 258, "500 K": 208, "700 K": 159}, "D3(BJ)_dispersion's_part_of_PBE0's_value_kJ_per_mol": 27.7}, "the_broken_bond_in_PBE0-D3(BJ)": {"ligand": "iBu", "distances_Å": {"Ge–C": 1.971}, "bond_order": 0.9, "relaxed_force_constant_N_per_m": 238, "ligand's_intrinsic_charge_e": -0.23, "ligand's_Bader_charge_e": -0.39, "electronic_energy_to_part_the_unrelaxed_fragments_kJ_per_mol": 365, "their_relaxation_afterwards_kJ_per_mol": {"the rest": -2, "the ligand": -36}}, "ceilings_on_the_rate": {"method": "A rough ceiling, as no path was searched: the equilibrium constant, times the rate at which the two products would rejoin if every collision of hard spheres 5 Å across did so, and at most kT/h. A barrier to rejoining, a change of spin or the need to line up makes the real rate lower, perhaps by powers of ten. It's the forward rate alone, in the high-pressure limit, so a small molecule at a reactor's pressure can be far slower, and a surface far faster. The rates aren't checked against measurements, and an error of 10 kJ/mol changes one 8-fold at 300 °C. The methods share their entropies, whose error can be tenfold too, and isn't in the spread.", "200 °C": {"log10_of_the_rate_per_s": {"ωB97M-V": -14.0, "PBE0-D3(BJ)": -12.2, "r²SCAN-D4": -10.2, "ωB97M(2)": -14.5}, "spread_across_methods_in_powers_of_ten": 4.3, "in_ωB97M-V": {"set_by": "the products' parting", "ΔH_kJ_per_mol": 327, "log10_of_the_prefactor_of_exp(−ΔH/RT)_per_s": 22.2}}, "300 °C": {"log10_of_the_rate_per_s": {"ωB97M-V": -7.6, "PBE0-D3(BJ)": -6.1, "r²SCAN-D4": -4.5, "ωB97M(2)": -8.1}, "spread_across_methods_in_powers_of_ten": 3.6, "in_ωB97M-V": {"set_by": "the products' parting", "ΔH_kJ_per_mol": 327, "log10_of_the_prefactor_of_exp(−ΔH/RT)_per_s": 22.2}}, "400 °C": {"log10_of_the_rate_per_s": {"ωB97M-V": -3.2, "PBE0-D3(BJ)": -1.9, "r²SCAN-D4": -0.5, "ωB97M(2)": -3.5}, "spread_across_methods_in_powers_of_ten": 3.0, "in_ωB97M-V": {"set_by": "the products' parting", "ΔH_kJ_per_mol": 326, "log10_of_the_prefactor_of_exp(−ΔH/RT)_per_s": 22.1}}}, "species": [{"species": "Ge(iBu)4", "name": "tetraisobutylgermane", "formula": "C16H36Ge", "spin": "singlet", "starts_relaxed": {"by the learned potential": 72, "by DFT, until clearly higher": 1}, "in_PBE0-D3(BJ)": {"bonds_to_the_centre": [{"ligand": "iBu", "count": 4, "distances_Å": {"Ge–C": 1.97}, "bond_order": 0.9, "relaxed_force_constant_N_per_m": 238, "ligand's_intrinsic_charge_e": -0.23}], "angles_degrees": {"C–Ge–C": [106, 111]}, "centre's_charge_e": {"intrinsic": 0.91, "Bader": 1.54}, "dipole_moment_D": 0.0, "highest_filled_level_eV": -7.38, "orbital_gap_eV": 7.12, "zero_point_energy_kJ_per_mol": 1283.0, "entropy_at_298_K_J_per_mol_K": 665, "strongest_harmonic_infrared_bands_[cm⁻¹,km/mol]": [[3031, 124], [3038, 199], [3079, 88], [3109, 210], [3116, 326]], "atoms_Å": "Ge 0.000 0.000 0.000; C 2.127 1.435 2.263; C 0.904 0.680 2.763; C 0.504 1.177 4.146; C -0.267 0.778 1.790; H 2.960 1.343 2.963; H 2.466 1.065 1.292; H 1.904 2.500 2.152; H 1.179 -0.376 2.859; H 0.218 2.232 4.107; H 1.327 1.081 4.859; H -0.348 0.616 4.536; H -0.550 1.828 1.660; H -1.143 0.282 2.220; C -3.415 -0.735 -2.573; C -1.956 -0.519 -2.195; C -1.081 -1.593 -2.825; C -1.791 -0.461 -0.680; H -4.051 0.052 -2.160; H -3.550 -0.745 -3.657; H -3.775 -1.692 -2.182; H -1.647 0.448 -2.608; H -1.352 -2.583 -2.445; H -0.022 -1.436 -2.612; H -1.202 -1.612 -3.911; H -2.075 -1.424 -0.241; H -2.485 0.275 -0.262; C 1.452 -4.077 0.311; C 0.474 -2.916 0.433; C -0.150 -2.893 1.820; C 1.155 -1.594 0.088; H 1.879 -4.131 -0.693; H 2.279 -3.958 1.017; H 0.967 -5.033 0.524; H -0.329 -3.083 -0.294; H -0.645 -3.840 2.045; H -0.893 -2.098 1.920; H 0.615 -2.729 2.584; H 1.952 -1.392 0.812; H 1.648 -1.678 -0.886; C 1.456 3.628 -1.882; C 0.576 2.754 -0.998; C -0.894 3.054 -1.251; C 0.902 1.277 -1.199; H 1.275 3.409 -2.939; H 1.254 4.690 -1.722; H 2.515 3.452 -1.683; H 0.796 3.011 0.044; H -1.548 2.476 -0.595; H -1.112 4.112 -1.090; H -1.164 2.814 -2.283; H 0.674 0.986 -2.230; H 1.978 1.117 -1.073"}}, {"species": "Ge(iBu)3", "name": "triisobutylgermanium", "formula": "C12H27Ge", "spin": "doublet", "⟨S²⟩_in_ωB97M-V": 0.751, "starts_relaxed": {"by the learned potential": 48, "by DFT, until clearly higher": 2}, "in_PBE0-D3(BJ)": {"bonds_to_the_centre": [{"ligand": "iBu", "count": 3, "distances_Å": {"Ge–C": 1.981}, "bond_order": 0.91, "relaxed_force_constant_N_per_m": 218, "ligand's_intrinsic_charge_e": -0.21}], "angles_degrees": {"C–Ge–C": [109, 113]}, "centre's_charge_e": {"intrinsic": 0.63, "Bader": 1.08}, "centre's_intrinsic_spin_population": 0.84, "dipole_moment_D": 0.73, "highest_filled_level_eV": -5.02, "orbital_gap_eV": 3.2, "zero_point_energy_kJ_per_mol": 958.7, "entropy_at_298_K_J_per_mol_K": 587, "strongest_harmonic_infrared_bands_[cm⁻¹,km/mol]": [[1497, 52], [3028, 55], [3034, 149], [3105, 114], [3114, 241]], "atoms_Å": "Ge 0.000 0.000 0.000; C -2.428 2.998 1.982; C -2.095 1.862 1.022; C -2.630 2.168 -0.368; C -0.588 1.596 1.015; H -2.082 2.777 2.994; H -1.946 3.925 1.660; H -3.505 3.179 2.025; H -2.600 0.960 1.386; H -2.145 3.057 -0.781; H -2.455 1.344 -1.063; H -3.705 2.358 -0.342; H -0.054 2.466 0.620; H -0.234 1.460 2.041; C 2.092 1.908 -1.846; C 0.663 1.712 -2.331; C 0.572 1.927 -3.836; C 0.125 0.339 -1.945; H 2.168 1.799 -0.761; H 2.469 2.897 -2.113; H 2.755 1.164 -2.296; H 0.036 2.471 -1.850; H 0.927 2.921 -4.117; H -0.456 1.822 -4.189; H 1.183 1.191 -4.367; H -0.881 0.193 -2.354; H 0.752 -0.445 -2.384; C -0.214 -2.519 2.318; C -1.474 -1.870 1.765; C -2.672 -2.798 1.924; C -1.295 -1.459 0.307; H -0.336 -2.789 3.369; H 0.020 -3.433 1.763; H 0.648 -1.853 2.234; H -1.673 -0.967 2.356; H -2.822 -3.079 2.970; H -3.589 -2.326 1.566; H -2.524 -3.716 1.349; H -2.247 -1.106 -0.108; H -0.995 -2.323 -0.295"}}, {"species": "iBu", "name": "isobutyl radical", "formula": "C4H9", "smiles": "[CH2]C(C)C", "spin": "doublet", "⟨S²⟩_in_ωB97M-V": 0.753}], "run_times": ["search over shapes, conformers and spins, with the learned potential OrbMol-v2, 3 runs (13 to 53 atoms): 25 to 1,715 s each on 4 vCPUs (AMD EPYC).", "PBE0-D3(BJ) relaxations and vibrations, in the DFT code (53 atoms): 557 s on 32 vCPUs (AMD EPYC).", "single points in four functionals, with PBE0's charges and bond orders, in the DFT code (53 atoms): 385 s on 32 vCPUs (AMD EPYC).", "PBE0-D3(BJ) relaxations and vibrations, in the DFT code (40 atoms): 820 s on 16 vCPUs (AMD EPYC).", "single points in four functionals, with PBE0's charges and bond orders, in the DFT code (40 atoms): 307 s on 16 vCPUs (AMD EPYC).", "PBE0-D3(BJ) relaxations and vibrations, in the DFT code (13 atoms): 43 s on 4 vCPUs (AMD EPYC).", "single points in four functionals, with PBE0's charges and bond orders, in the DFT code (13 atoms): 35 s on 4 vCPUs (AMD EPYC).", "PBE0-D3(BJ) single points of the two unrelaxed fragments, in the DFT code (40 atoms): 24 s on 16 vCPUs (AMD EPYC)."]}